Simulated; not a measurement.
{"formula": "Ba3V2O8", "space_group": "R-3m", "property": "relaxed structure and ground state", "method": {"name": "LAK", "program": "VASP 6.6.1", "in_general": "The crystal is relaxed with density functional theory in VASP, a plane-wave PAW code, using LAK, a meta-GGA functional, with spin. DFT starts from a learned potential's guess (PET-MAD or PET-OMat) where that lies near the starting structure, and from the starting structure too where the guess goes far. A few collinear magnetic orders are tried wherever a moment survives, and the relaxation keeps the starting symmetry unless such an order lowers it. All this is at 0 K, for perfectly ordered crystals, without zero-point energy, spin–orbit coupling, a Hubbard U or long-range dispersion forces. VASP gives the energies, forces and stresses, and our own optimiser moves the atoms and the cell, with the stress corrected for the finite cutoff."}, "values": {"volume_Å3_per_atom": 16.3, "density_g_per_cm3": 5.03, "formation_energy_eV_per_atom": -3.18, "band_gap_eV": 4.26, "least_direct_gap_eV": 4.42, "magnetic_order": "none"}, "structure": {"cell": {"a": 5.845, "c": 21.493}, "sites": [["Ba", "3a", 0, 0, 0], ["Ba", "6c", 0, 0, 0.2051], ["V", "6c", 0, 0, 0.4071], ["O", "6c", 0, 0, 0.3277], ["O", "18h", 0.1604, 0.8396, 0.5659]], "relaxed_in": "LAK", "starting_structure": "a measured one from the Crystallography Open Database", "before_relaxation": {"space_group": "R-3m", "cell": {"a": 5.773, "c": 21.339}, "sites": [["Ba", "3a", 0, 0, 0], ["Ba", "6c", 0, 0, 0.2051], ["V", "6c", 0, 0, 0.4073], ["O", "6c", 0, 0, 0.3282], ["O", "18h", 0.1616, 0.8384, 0.5655]]}}, "measured": ["Measured at an unlisted temperature: a = 5.773 Å and c = 21.339 Å (Solid State Sciences 10, 370, 2008; COD 9017819). The relaxed volume is 3.2% larger. In the measured cell, the relaxed fractional coordinates put every atom within 0.02 Å of its measured place."], "notes_on_the_results": {"notes": ["Relaxed Ba₃V₂O₈: space group R-3m, 13 atoms in the primitive cell, 16.30 Å³ per atom, 5.03 g/cm³", "Neighbours: Ba1 has 12 O (6 at 2.78 and 6 at 3.38 Å). Ba2 has 10 O (1 at 2.64, 3 at 2.85 and 6 at 2.98 Å). V has 4 O (1 at 1.71 and 3 at 1.72 Å) [VO₄ tetrahedron]. O1 has 1 V at 1.71 Å and 4 Ba (1 at 2.64 and 3 at 3.38 Å). O2 has 1 V at 1.72 Å and 4 Ba (1 at 2.78, 1 at 2.85 and 2 at 2.98 Å). The shortest Ba–V distance is 3.57 Å, Ba–Ba 3.76 Å and V–V 3.99 Å.", "Formation energy: −3.180 eV per atom, from bcc Ba (space group Im-3m), bcc V (space group Im-3m, antiferromagnetic in LAK, unlike the real metal) and O₂ molecules.", "Magnetism: no moments survive from a start with parallel spins.", "Band gap (LAK): 4.26 eV, indirect, from the zone-boundary point k = (0, 0, 1.5) to the zone-boundary point k = (0.5, 0, 0.5). The least direct gap is 4.42 eV, at the zone-boundary point k = (0.5, 0, 0.5). Here k is in the reciprocal axes of the conventional cell."]}, "run_times": {"this_calculation": ["VASP, LAK single point, 2 runs (13 atoms): 3.4 min (108 k-points) and 4.2 min (25 k-points, spin-polarised, light settings) on 4 vCPUs (AMD EPYC).", "The learned potential PET-OMat, finite-difference Hessian to precondition DFT's relaxation (13 atoms): 17 s on 4 vCPUs (AMD EPYC).", "VASP, LAK relaxation (13 atoms, 25 k-points, 4 steps): 8.0 min on 4 vCPUs (AMD EPYC).", "VASP, LAK single point with band energies (13 atoms, 50 k-points, bands at 95 k-points): 14 min on 4 vCPUs (AMD EPYC).", "Together these used 2.0 vCPU-hours."]}}